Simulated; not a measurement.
{"formula": "Ba2Cu2HfSe5", "space_group": "C2/m", "property": "surface energy and band edges", "of": {"face": "(0 1 0)", "termination": "Ba2Cu2HfSe5, with Ba2Cu2HfSe5 at 2.05 Å beneath it as cut"}, "method": {"name": "r²SCAN+rVV10 on a slab, with HSE06 for the band edges that are marked so", "program": "dft", "known_error": "In our tests on ten faces, ionisation energies were on average 0.4 eV off in HSE06 and 0.8 in r²SCAN, and up to 1.1 and 1.7 too low (MgO), and seven faces' affinities 0.3 and 0.4 eV off on average, and up to 0.9 and 1.2; the surface energy is untested."}, "notes": ["The band edges given are the crystal's own.", "The surface stress is rough: in our test on one face of a metal, it went from 0.8 to 1.9 N/m with the mesh and the thickness.", "The cut breaks 10.0 Ba–Se (3.14 to 3.50 Å), 3.3 Cu–Se (2.42 Å) and 3.3 Hf–Se (2.76 Å) bonds per nm², besides 3.3 Cu–Hf (3.22 Å) contacts, for the two new faces together.", "The slab is bare and stoichiometric. A learned potential (PET-OMat) chose its cut and starting positions, from which r²SCAN+rVV10 relaxed it, with its middle held. A reconstruction may have been missed.", "The values leave out spin–orbit coupling.", "The remaining notes are on the crystal's structure and ground state.", "r²SCAN+rVV10 puts Cu's and Ag's filled d levels too high, so such a compound's gap is typically 0.6 to 1.1 eV too narrow, and can close."], "caution": "Some of these results are doubtful; see the notes after them.", "structure": {"cell": {"a": 14.04, "b": 4.093, "c": 9.504, "beta": 115.76}, "sites": [["Ba", "4i", 0.1759, 0, 0.7024], ["Cu", "4i", 0.4499, 0, 0.7147], ["Hf", "2a", 0, 0, 0], ["Se", "2d", 0, 0.5, 0.5], ["Se", "4i", 0.1454, 0, 0.2996], ["Se", "4i", 0.3864, 0, 0.0511]], "relaxed_in": "r²SCAN+rVV10", "starting_structure": "a calculated one, made by putting other elements into a structure from the Materials Project or the Crystallography Open Database and relaxing it with the learned potential PET-OMat", "slab": {"atoms": 90, "thickness_A": 18.4, "surface_cell": {"a": 9.5, "b": 13.09, "gamma": 74.9}}}, "values": {"surface_energy_J_per_m2": 0.65, "ionisation_energy_eV": 3.88, "electron_affinity_eV": 3.67, "ionisation_energy_hse06_eV": 4.28, "electron_affinity_hse06_eV": 3.52, "work_function_eV": 3.79, "gap_at_face_eV": 0.0, "tensile_surface_stress_averaged_over_directions_N_per_m": 0.2, "outer_atoms_move_out_from_slab_middle_A": {"Se": {"least": -0.26, "greatest": 0.53}, "Ba": -0.01, "Cu": -0.49, "Hf": -0.73}}, "ground_state": {"method": "r²SCAN+rVV10", "program": "dft", "energy_above_hull_meV_per_atom": 0, "magnetic_order": "none"}, "notes_on_the_results": {"notes": ["The face has states of its own at the Fermi level. Moments or a larger reconstruction could open a gap and lower the energy.", "HSE06 was run on a mesh that is coarse for a slab with no gap, so its band edges are less sure.", "The surface stress isn't converged with thickness: a thinner slab gives 0.6 N/m."]}, "run_times": {"this_property": ["The learned potential PET-OMat, first guess at the structure, which DFT may not use (10 atoms): 8 s on 4 vCPUs (Intel Xeon).", "The learned potential PET-OMat, screening and relaxations of candidate slabs, 3 runs (at most 128 atoms): from 75 s (1 face) to 3.2 min (14 faces) on 16 vCPUs, summing to 6.1 min.", "r²SCAN+rVV10 relaxation in a fixed cell (30 atoms, 12 k-points, cell with vacuum, 5 steps): 30 s on 16 vCPUs (AMD EPYC).", "r²SCAN+rVV10 single point, 3 runs: from 23 s (10 atoms, 176 k-points) to 2.2 min (30 atoms, 21 k-points, cell with vacuum) on 4 vCPUs, summing to 3.5 min.", "r²SCAN+rVV10 relaxation in a fixed cell, 6 runs (cell with vacuum): from 60 s (50 atoms, 12 k-points, 5 steps) to 3.6 min (90 atoms, 12 k-points, 5 steps) on 16 vCPUs (Intel Xeon), summing to 11 min.", "r²SCAN+rVV10 single point, 10 runs: from 22 s (40 atoms, 4 k-points, cell with vacuum) to 5.3 min (90 atoms, 30 k-points, cell with vacuum) on 16 vCPUs, summing to 13 min.", "r²SCAN+rVV10 single point with band energies, 3 runs (cell with vacuum): from 2.3 min (50 atoms, 21 k-points, bands at 21 k-points) to 8.9 min (90 atoms, 30 k-points, bands at 14 k-points) on 16 vCPUs (Intel Xeon), summing to 15 min.", "r²SCAN+rVV10 single point with band energies, 2 runs (10 atoms, bands at 1 k-point): 21 s (81 k-points) and 27 s (108 k-points) on 4 vCPUs (Intel Xeon).", "HSE06 single point with band energies (10 atoms, 81 k-points, bands at 3 k-points): 48 s on 16 vCPUs (Intel Xeon).", "HSE06 single point (10 atoms, 81 k-points): 3.4 min on 16 vCPUs (AMD EPYC).", "HSE06 single point, 3 runs (cell with vacuum): from 3.5 min (30 atoms, 8 k-points) to 21 min (60 atoms, 6 k-points) on 16 vCPUs (Intel Xeon), summing to 29 min.", "Together these used 21 vCPU-hours.", "These runs were for 3 cuts of its faces together."]}}